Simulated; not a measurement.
{"formula": "Sc4GeSiC", "space_group": "Cmcm", "property": "electric field gradients and quadrupole couplings", "method": {"name": "r²SCAN", "program": "dft", "known_error": "In our tests on 74 crystals, 83 quadrupole couplings of various elements lay typically 10% from the measured ones, and within 25% four times in five, though small ones can be far off."}, "notes": ["The gradients are for atoms at rest. Vzz is the tensor's principal value of largest size. A coupling is the size of eQVzz/h, for the isotope's tabulated quadrupole moment Q (Stone, IAEA, INDC(NDS)-0833, 2021). A site's number counts its element's sites in the structure's order."], "caution": "Some of these results are doubtful; see the notes after them.", "values": {"sites": {"Sc1": {"Vzz_1e21_V_per_m2": -6.23, "asymmetry": 0.03, "Vzz_axis": "along b (towards a neighbouring C)", "isotope": "45Sc", "quadrupole_coupling_size_MHz": 33.1, "highest_NQR_line_MHz": 7.1}, "Sc2": {"Vzz_1e21_V_per_m2": -6.15, "asymmetry": 0.03, "Vzz_axis": "along b (towards a neighbouring C)", "isotope": "45Sc", "quadrupole_coupling_size_MHz": 32.7, "highest_NQR_line_MHz": 7.0}, "Sc3": {"Vzz_1e21_V_per_m2": -11.9, "asymmetry": 0.03, "Vzz_axis": "towards a neighbouring C", "isotope": "45Sc", "quadrupole_coupling_size_MHz": 63.3, "highest_NQR_line_MHz": 13.6}, "Ge": {"Vzz_1e21_V_per_m2": -5.33, "asymmetry": 0.0, "isotope": "73Ge", "quadrupole_coupling_size_MHz": 25.3, "highest_NQR_line_MHz": 4.21}, "Si": {"Vzz_1e21_V_per_m2": -2.11, "asymmetry": 0.0}, "C": {"Vzz_1e21_V_per_m2": 1.08, "asymmetry": 0.0}}}, "structure": {"cell": {"a": 6.112, "b": 14.144, "c": 6.113}, "sites": [["Sc", "4c", 0, 0.0856, 0.25], ["Sc", "4c", 0, 0.4137, 0.25], ["Sc", "8d", 0.25, 0.25, 0], ["Ge", "4c", 0, 0.6105, 0.25], ["Si", "4c", 0, 0.8885, 0.25], ["C", "4c", 0, 0.2498, 0.25]], "relaxed_in": "r²SCAN", "starting_structure": "a calculated one from the Alexandria database"}, "ground_state": {"method": "r²SCAN", "program": "dft", "energy_above_hull_meV_per_atom": 26, "magnetic_order": "none"}, "notes_on_the_results": {"notes": ["At Ge, Si and C, a coarser mesh of k-points may change the gradient by up to a quarter, or by 0.04 × 10²¹ V/m² where it is small."]}, "run_times": {"this_property": ["r²SCAN single point with electric field gradients, 2 runs (14 atoms): 9 s (320 k-points) and 18 s (864 k-points) on 16 vCPUs (AMD EPYC)."]}}